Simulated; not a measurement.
{"formula": "ZrTi2Al5", "space_group": "I4/mmm", "property": "relaxed structure and formation energy", "method": {"name": "r²SCAN", "program": "dft", "known_error": "On alloys and other crystals with few anions or none in our tests, it missed measured formation enthalpies by 0.05 eV per atom and volumes by 1.5% on average. Its competing phases and elements may have used any of our builds. Put on one zero, their energies agreed within 0.13 meV per atom in nine of ten, but about one magnetic run in fifty ended in another state."}, "notes": ["A learned potential took the relaxation's first steps, and DFT finished it. No distortion of lower symmetry was looked for, except any that an order of spins or orbitals brings, so the crystal may be unstable against one.", "The hull is built from a list of measured and predicted phases of these elements, in the same method. Most of those were relaxed by a learned potential and then loosely by DFT, which in a few left the potential's cell as it was.", "In our tests the cohesive energies of 22 transition metals missed by 0.4 eV per atom on average, and a compound carries its elements' errors in proportion.", "The states at the Fermi level are averaged over about 0.1 eV.", "A label such as Al1 counts that element's sites, in the structure's order.", "The formation energy is relative to ω-Zr (lower in r²SCAN than its usual form), ω-Ti (lower in r²SCAN than its usual form) and fcc Al.", "Our list of phases has no other structure of this formula, so none was compared."], "values": {"formation_energy_eV_per_atom": -0.508, "energy_above_hull_meV_per_atom": 7, "cohesive_energy_eV_per_atom": 4.64, "band_gap_eV": 0.0, "states_at_fermi_level_per_eV_per_atom": 0.52, "unenhanced_sommerfeld_coefficient_mJ_per_K2_per_mol_of_atoms": 1.22, "density_g_per_cm3": 4.02, "volume_Å3_per_atom": 16.61, "magnetic_order": "none", "dimensions_of_bonding": 3, "is_polar": false, "nearest_neighbours_Å": {"Ti–Al": 2.74, "Zr–Al": 2.83}, "neighbours": {"Zr": "12 Al (4 at 2.83 and 8 at 2.94 Å) [cuboctahedron]", "Ti": "8 Al (4 at 2.74 and 4 at 2.91 Å) and 4 Ti at 2.84 Å [cuboctahedron]", "Al1": "4 Zr at 2.83 Å and 8 Al at 2.94 Å [cuboctahedron]", "Al2": "4 Ti (2 at 2.74 and 2 at 2.91 Å), 6 Al (4 at 2.83 and 2 at 2.94 Å) and 2 Zr at 2.94 Å [cuboctahedron]"}, "lowest_mixture_of_other_formulas": [{"formula": "TiAl2", "space_group": "I4_1/amd", "share_of_atoms": 0.375, "formation_energy_eV_per_atom": -0.471, "structure_is_from": "the Materials Project"}, {"formula": "ZrAl2", "space_group": "P6_3/mmc", "share_of_atoms": 0.375, "formation_energy_eV_per_atom": -0.607, "structure_is_from": "the Materials Project"}, {"formula": "TiAl", "space_group": "P4/mmm", "share_of_atoms": 0.25, "formation_energy_eV_per_atom": -0.444, "structure_is_from": "the Materials Project"}], "energy_above_that_mixture_meV_per_atom": 7}, "structure": {"cell": {"a": 4.001, "c": 16.607}, "sites": [["Zr", "2a", 0, 0, 0], ["Ti", "4e", 0, 0, 0.2429], ["Al", "2b", 0, 0, 0.5], ["Al", "8g", 0, 0.5, 0.13]], "relaxed_in": "r²SCAN", "before_relaxation": {"source": "a calculated one from the Open Quantum Materials Database", "space_group": "I4/mmm", "cell": {"a": 4.011, "c": 16.66}, "sites": [["Zr", "2a", 0, 0, 0], ["Ti", "4e", 0, 0, 0.2429], ["Al", "2b", 0, 0, 0.5], ["Al", "8g", 0, 0.5, 0.1303]]}}, "notes_on_the_results": {"notes": ["The relaxed crystal is itself among the listed phases, one from OQMD.", "No lower state came from starting with parallel or opposed spins. The first, coarse run had moments, which died in the relaxation."]}, "run_times": {"relaxation_and_ground_state": ["The learned potential PET-MAD, first guess at the structure, which DFT may not use (8 atoms): 12 s on 4 vCPUs (AMD EPYC).", "r²SCAN single point, 13 runs: from 4 s (8 atoms, 243 k-points, spin-polarised, light settings) to 29 s (16 atoms, 196 k-points, spin-polarised, light settings) on 4 vCPUs, summing to 2.7 min.", "r²SCAN single point (16 atoms, 288 k-points, spin-polarised, light settings): 29 s on 16 vCPUs (AMD EPYC).", "r²SCAN relaxation, 2 runs (8 atoms, 400 k-points, spin-polarised, 6 steps): 15 to 17 s each on 4 vCPUs.", "r²SCAN single point with band energies (8 atoms, 400 k-points, bands at 157 k-points): 8 s on 4 vCPUs (AMD EPYC).", "Together these used 22 vCPU-minutes."]}}